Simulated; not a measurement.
{"formula": "Ag2ZnGeTe4", "space_group": "I-4", "property": "shifts of the vibrations at Γ with pressure", "method": {"name": "harmonic modes at Γ, from force constants by displacements in r²SCAN+rVV10, in cells with 2% less and more volume, with the shape and atoms relaxed", "program": "The DFT code, with our own scripts for the modes and their slopes", "known_error": "In our tests on 14 insulators without moments, half of 62 measured slopes, all under 10 cm⁻¹ per GPa, were met within 0.4, and nine in ten within 1.1."}, "notes": ["A Grüneisen parameter is −d ln ν/d ln V, and a slope is that times the frequency over the bulk modulus, both at zero pressure and 0 K.", "Under 50 cm⁻¹ neither a Grüneisen parameter nor a slope counts as a value, since a small error in the forces can change them much.", "In our tests, two codes' Grüneisen parameters differed by up to 0.15 for lines above 170 cm⁻¹, and mostly by up to 0.4 for those from 90 to 150, and none under 90 was compared. For a line near 90 cm⁻¹ that pressure softens fast, they were −5.9 and −4.4.", "Polar modes are taken at their transverse frequencies.", "The values leave out spin–orbit coupling.", "The remaining notes are on the crystal's structure and ground state.", "The ground state's two gaps alone don't show whether spin–orbit coupling has inverted the bands.", "r²SCAN+rVV10 puts Cu's and Ag's filled d levels too high, so such a compound's gap is typically 0.6 to 1.1 eV too narrow, and can close.", "With spin–orbit coupling a gap in r²SCAN+rVV10 is usually too narrow, unless the bands are inverted, so it needn't be nearer the real one than the gap without."], "structure": {"cell": {"a": 6.319, "c": 12.005}, "sites": [["Ag", "2a", 0, 0, 0], ["Ag", "2c", 0, 0.5, 0.25], ["Zn", "2b", 0, 0, 0.5], ["Ge", "2d", 0, 0.5, 0.75], ["Te", "8g", 0.2305, 0.2534, 0.6242]], "relaxed_in": "r²SCAN+rVV10", "starting_structure": "a calculated one, made by putting other elements into a structure from the Materials Project or the Crystallography Open Database and relaxing it with the learned potential PET-OMat"}, "values": {"highest_mode_slope_cm-1_per_GPa": 5.4, "highest_mode_gruneisen_parameter": 1.22, "least_gruneisen_parameter_of_modes_from_50_cm-1": -0.5, "modes": [{"frequency_cm-1": 24, "symmetry": "E", "allowed_in": "Raman and infrared", "gruneisen_parameter": null, "slope_cm-1_per_GPa": null, "kinetic_energy_and_motion": "Ag 51%, Te 43%"}, {"frequency_cm-1": 49, "symmetry": "B", "allowed_in": "Raman and infrared", "gruneisen_parameter": null, "slope_cm-1_per_GPa": null, "kinetic_energy_and_motion": "Ag 44%, Te 33%, Zn 21%"}, {"frequency_cm-1": 58, "symmetry": "B", "allowed_in": "Raman and infrared", "gruneisen_parameter": 0.2, "slope_cm-1_per_GPa": 0.3, "kinetic_energy_and_motion": "Ag 59%, Te 29%"}, {"frequency_cm-1": 64, "symmetry": "E", "allowed_in": "Raman and infrared", "gruneisen_parameter": -0.5, "slope_cm-1_per_GPa": -0.7, "kinetic_energy_and_motion": "Te 51%, Ag 18%, Zn 16%"}, {"frequency_cm-1": 114, "symmetry": "E", "allowed_in": "Raman and infrared", "gruneisen_parameter": 2.3, "slope_cm-1_per_GPa": 5.4, "kinetic_energy_and_motion": "Ag 62%, Te 25%"}, {"frequency_cm-1": 124, "symmetry": "A", "allowed_in": "Raman", "gruneisen_parameter": 1.6, "slope_cm-1_per_GPa": 4.1, "kinetic_energy_and_motion": "Te 100%"}, {"frequency_cm-1": 127, "symmetry": "B", "allowed_in": "Raman and infrared", "gruneisen_parameter": 1.7, "slope_cm-1_per_GPa": 4.3, "kinetic_energy_and_motion": "Te 49%, Ag 35%"}, {"frequency_cm-1": 128, "symmetry": "A", "allowed_in": "Raman", "gruneisen_parameter": 1.6, "slope_cm-1_per_GPa": 4.3, "kinetic_energy_and_motion": "Te 100%"}, {"frequency_cm-1": 133, "symmetry": "B", "allowed_in": "Raman and infrared", "gruneisen_parameter": 2.0, "slope_cm-1_per_GPa": 5.4, "kinetic_energy_and_motion": "Te 55%, Ag 35%"}, {"frequency_cm-1": 140, "symmetry": "E", "allowed_in": "Raman and infrared", "gruneisen_parameter": 2.3, "slope_cm-1_per_GPa": 6.7, "kinetic_energy_and_motion": "Te 57%, Ag 42%"}, {"frequency_cm-1": 141, "symmetry": "A", "allowed_in": "Raman", "gruneisen_parameter": 1.4, "slope_cm-1_per_GPa": 4.1, "kinetic_energy_and_motion": "Te 100%"}, {"frequency_cm-1": 179, "symmetry": "B", "allowed_in": "Raman and infrared", "gruneisen_parameter": 1.95, "slope_cm-1_per_GPa": 7.1, "kinetic_energy_and_motion": "Zn 50%, Te 49%; stretches Zn–Te"}, {"frequency_cm-1": 180, "symmetry": "E", "allowed_in": "Raman and infrared", "gruneisen_parameter": 2.03, "slope_cm-1_per_GPa": 7.5, "kinetic_energy_and_motion": "Zn 62%, Te 38%; stretches Zn–Te"}, {"frequency_cm-1": 215, "symmetry": "E", "allowed_in": "Raman and infrared", "gruneisen_parameter": 1.25, "slope_cm-1_per_GPa": 5.5, "kinetic_energy_and_motion": "Ge 72%, Te 28%; stretches Ge–Te"}, {"frequency_cm-1": 218, "symmetry": "B", "allowed_in": "Raman and infrared", "gruneisen_parameter": 1.22, "slope_cm-1_per_GPa": 5.4, "kinetic_energy_and_motion": "Ge 73%, Te 26%; stretches Ge–Te"}], "bulk_modulus_GPa": 49, "percent_change_of_axes_for_1_percent_of_volume": {"a": 0.31, "c": 0.38}}, "ground_state": {"method": "r²SCAN+rVV10", "program": "dft", "energy_above_hull_meV_per_atom": 0, "magnetic_order": "none"}, "notes_on_the_results": {"notes": ["A separate calculation of its harmonic spectrum, by frozen waves, found no imaginary mode at its own wavevectors."]}, "run_times": {"this_property": ["r²SCAN+rVV10 relaxation in a fixed cell, 7 runs (8 atoms, 147 k-points): from 5 s (1 step) to 14 s (4 steps) on 16 vCPUs (AMD EPYC), summing to 77 s.", "r²SCAN+rVV10 finite-difference Γ-point phonons with their ground state, 4 runs (8 atoms): from 1.8 min (147 k-points) to 7.4 min (800 k-points) on 16 vCPUs (AMD EPYC), summing to 23 min.", "Together these used 6.6 vCPU-hours."]}}